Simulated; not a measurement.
{"formula": "PtSnS4", "space_group": "P2/m", "property": "refractive index and optical absorption", "method": {"name": "r²SCAN+rVV10 by independent particles, moved to HSE06's gap, without excitons, local fields, phonons or spin–orbit coupling", "program": "dft", "known_error": "In our tests on 54 crystals with direct gaps over 1.2 eV, it missed the refractive index measured below the gap by 3% on average, while Abbe numbers were about a quarter too high, and absorption near the edge was often only half the measured."}, "notes": ["Local fields would lower the index and the absorption most for light polarised perpendicular to its layers. In our tests on four layered semiconductors, that index less the one within the layers was 0.2 to 0.6 too high, so a large birefringence may be half the real one, and a small one many times too small or of the wrong sign. If p, d or f levels of Pt form a band edge, spin–orbit coupling mixes them, which can brighten a weak or forbidden transition, though not one that parity forbids, and can shrink the spread between polarisations.", "The onsets share the error of HSE06's gap. In our tests on nine compounds of Pd, Pt or Ir without moments, none an oxide, fluoride or chloride, HSE06 missed the measured gap by 0.3 eV on average, either way.", "Coordinates of k are in the reciprocal axes of the conventional cell.", "The remaining notes are on the crystal's structure and ground state.", "The gap in r²SCAN+rVV10 is typically 20 to 30% too narrow, by our tests."], "caution": "The crystal's structure or ground state is in some doubt; see the notes after the results.", "structure": {"cell": {"a": 6.223, "b": 3.61, "c": 5.586, "beta": 90.84}, "sites": [["Pt", "1a", 0, 0, 0], ["Sn", "1e", 0.5, 0.5, 0], ["S", "2m", 0.3162, 0, 0.2512], ["S", "2n", 0.1447, 0.5, 0.7693]], "relaxed_in": "r²SCAN+rVV10", "starting_structure": "a calculated one from the Open Quantum Materials Database"}, "values": {"refractive_index_at_long_wavelengths": 3.06, "electronic_permittivity": 9.39, "refractive_index_at_589_nm": 3.61, "refractive_index_at_589_nm_by_polarisation": {"nearly perpendicular to the ab plane": 3.39, "at 4° from a": 3.61, "along b": 3.82}, "birefringence_at_long_wavelengths": 0.337, "birefringence_at_589_nm": 0.436, "abbe_number": null, "onset_of_direct_absorption_at_1_per_μm_eV": 2.21, "onset_above_band_gap_eV": 0.43, "onset_of_direct_absorption_at_10_per_μm_eV": 2.42, "direct_absorption_at_589_nm_per_μm": 0, "efficiency_of_an_ideal_solar_cell_0.5_μm_thick_by_direct_absorption_percent": 13.9}, "ground_state": {"method": "r²SCAN+rVV10", "program": "dft", "energy_above_hull_meV_per_atom": 7, "magnetic_order": "none"}, "notes_on_the_results": {"notes": ["Every transition is moved up by 0.63 eV, which makes the least direct gap 2.20 eV, as in HSE06. The band gap in HSE06 is 1.78 eV, and without phonons nothing is absorbed between the two.", "The transition across r²SCAN+rVV10's least direct gap, at a point near k = (0.19, 0.22, −0.16), is weak: its Kane energy 2|p|²/m is 0.70 eV, as a mean over polarisations. The first transition at that point whose mean Kane energy is 1 eV or more lies 0.80 eV higher.", "Some polarisation reaches 1 per μm at 2.20 eV, and at 2.36 eV all of them do, a spread of 0.17 eV. The first polarisation lies at 27° from c and the last at 33° from a, 83° apart.", "Up to 9 eV, the mean ε₂, smoothed, has a peak of 13 at 3.5 eV.", "The mean index rises by 0.6198 from 656 to 486 nm, for an Abbe number of 4.2, which doesn't count, since the crystal absorbs at or near those wavelengths.", "Sunlight (AM1.5G) offers 20.3 mA/cm² above the band gap of 1.78 eV, of which a film 500 nm thick on a mirror, with no reflection at its front, absorbs 10.3 by direct transitions. With only the radiative loss of a perfect absorber with that gap, a film's efficiency would be 13.9%. With so indirect a gap a real film also absorbs with a phonon's help, as silicon does, and could be far more efficient.", "Spin–orbit coupling, which is left out, widens the band gap by 0.05 eV, but hardly changes the least direct one.", "The remaining notes are on the crystal's structure and ground state.", "The crystal's relaxation moved far from the starting structure."]}, "run_times": {"this_property": ["HSE06 single point with band energies (6 atoms, 128 k-points, bands at 4 k-points): 14 s on 16 vCPUs (AMD EPYC).", "r²SCAN+rVV10 single point with independent-particle optics, 2 runs (6 atoms, 144 k-points): 13 s (1 k-point for the optics, 16 empty bands) and 2.5 min (30 empty bands) on 4 vCPUs (AMD EPYC).", "Together these used 14 vCPU-minutes."]}}